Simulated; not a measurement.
{"formula": "VCuGe2", "space_group": "P4/nmm", "property": "Bader charges", "method": {"name": "r²SCAN, with Bader's analysis of the density", "program": "our DFT code", "known_error": "In our tests on over 100 crystals, our DFT code's and VASP's mean charges of an element differed by 0.01 e in the median, and by about 0.3 e at most, in perchlorates, where our DFT code's match a calculation with all the electrons."}, "notes": ["Sites are numbered by element in the order of the structure's list, and are given only where an element's atoms differ by 0.05 e or more.", "A Bader charge is not an oxidation state: in a salt it's usually smaller, and in an alloy it also counts how the atoms share the space.", "Our own script averages the atoms' charges, and gives any maximum of the density on a bond between two like atoms of a non-metal or metalloid to those atoms.", "Electrons between the atoms, as in an electride, count as an atom's unless the density has a maximum there."], "values": {"mean_charges_e": {"V": 0.99, "Cu": -0.1, "Ge": -0.44}, "charges_of_unlike_sites_e": {"Ge1": -0.37, "Ge2": -0.52}, "mean_basin_volumes_Å3": {"V": 10.7, "Cu": 12.1, "Ge": 16.4}}, "structure": {"origin_choice": 2, "cell": {"a": 3.591, "c": 8.632}, "sites": [["V", "2c", 0.25, 0.25, 0.2766], ["Cu", "2a", 0.75, 0.25, 0], ["Ge", "2b", 0.75, 0.25, 0.5], ["Ge", "2c", 0.25, 0.25, 0.8066]], "relaxed_in": "r²SCAN", "starting_structure": "a calculated one from the Open Quantum Materials Database"}, "ground_state": {"method": "r²SCAN", "program": "our DFT code", "energy_above_hull_meV_per_atom": 66, "magnetic_order": "none"}, "run_times": {"this_property": ["Our DFT code, r²SCAN single point with Bader charges (8 atoms, 768 k-points): 23 s on 4 vCPUs (AMD EPYC)."]}}